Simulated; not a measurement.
{"formula": "LaFeN3", "space_group": "C2/m", "property": "effective masses", "method": {"name": "r²SCAN without spin–orbit coupling or phonons, as the bare bands' conductivity masses, averaged over each edge's carriers at 300 K", "program": "The DFT code and BoltzTraP2 26.3.1", "known_error": "We have no test on magnets, whose masses depend strongly on the functional."}, "notes": ["A carrier's mass is the harmonic mean over directions.", "The distance to the next band is the least at one k-point, among the states within 0.1 eV of the edge.", "The masses are averaged over magnetic domains.", "The moments are held in their order, which a real crystal may have lost at 300 K. Another order, even of nearly the same energy, can halve or double a heavy mass.", "The remaining notes are on the crystal's structure and ground state.", "r²SCAN can choose the wrong magnetic order, or give one to a crystal that really has none."], "caution": "Some of these results are doubtful; see the notes after them.", "structure": {"cell": {"a": 10.929, "b": 4.007, "c": 7.457, "beta": 102.24}, "sites": [["La", "4i", 0.1747, 0, 0.2867], ["Fe", "4i", 0.4592, 0, 0.3449], ["N", "4i", 0.3491, 0, 0.9558], ["N", "4i", 0.3709, 0, 0.5324], ["N", "4i", 0.3938, 0, 0.116]], "relaxed_in": "r²SCAN", "starting_structure": "a calculated one from the Alexandria database"}, "values": {"electron_mass_mₑ": 2.8, "electron_masses_by_direction_mₑ": {"at 22° from c": 2.4, "at 4° from [101]": 3.0, "along b": 3.1}, "electron_density_of_states_mass_mₑ": 4.3, "effective_density_of_conduction_states_at_300_K_per_cm3": 2.2e+20, "distance_to_the_next_conduction_band_of_its_spin_eV": 0.05, "hole_mass_mₑ": 1.6, "hole_masses_by_direction_mₑ": {"at 2° from the normal to the ab plane": 0.59, "at 2° from a": 6.0, "along b": 19}, "hole_density_of_states_mass_mₑ": 4.3, "effective_density_of_valence_states_at_300_K_per_cm3": 2.2e+20, "distance_to_the_next_valence_band_of_its_spin_eV": 0.05}, "ground_state": {"method": "r²SCAN", "program": "dft", "energy_above_hull_meV_per_atom": 203, "magnetic_order": "antiferromagnetic"}, "notes_on_the_results": {"notes": ["The gap of these bands, 0.98 eV, is well under HSE06's, 1.74, but HSE06 can overstate the gaps of such compounds, so either may be the nearer.", "The magnetic cell is twice as large as the crystal's primitive cell. That folds the bands, so the next band can be the same one, brought from another wavevector.", "The remaining notes are on the crystal's structure and ground state.", "Another structure of this formula, one built by analogy with a form of LaMnN₃, in space group C2/m too but with its atoms arranged differently, lies 38 meV per atom below the crystal.", "Without a U, the gap in r²SCAN of a compound with moments on an open d shell can be several times too narrow."]}, "run_times": {"this_property": ["r²SCAN single point with band energies, 6 runs (20 atoms, 140 k-points, spin-polarised): from 19 s (bands at 1 k-point) to 1.8 min (bands at 320 k-points) on 16 vCPUs (AMD EPYC), summing to 5.8 min.", "BoltzTraP2, band interpolation and Boltzmann transport (20 atoms, 18 bands, 603 irreducible k-points): 11 s on 4 vCPUs (Intel Xeon).", "Together these used 94 vCPU-minutes."]}}